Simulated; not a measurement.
{"formula": "RbAgCeF6", "space_group": "P312", "property": "relaxed structure and formation energy", "method": {"name": "r²SCAN", "program": "dft", "known_error": "On oxides and halides in our tests, it missed measured formation enthalpies by 0.07 eV per atom and volumes by 1% on average. Its competing phases and elements may have used any of our builds. Put on one zero, their energies agreed within 0.13 meV per atom in nine of ten, but about one magnetic run in fifty ended in another state."}, "notes": ["The hull is built from a list of measured and predicted phases of these elements, in the same method. Most of those were relaxed by a learned potential and then loosely by DFT, which in a few left the potential's cell as it was.", "In our tests the cohesive energies of 22 transition metals missed by 0.4 eV per atom on average, and a compound carries its elements' errors in proportion.", "The formation energy is relative to bcc Rb, fcc Ag, fcc Ce and F₂ molecules.", "Our list of phases has no other structure of this formula, so none was compared.", "r²SCAN puts Cu's and Ag's filled d levels too high, so such a compound's gap is typically 1 to 2 eV too narrow, and can close."], "structure": {"cell": {"a": 6.191, "c": 5.795}, "sites": [["Rb", "1a", 0, 0, 0], ["Ag", "1d", "1/3", "2/3", 0.5], ["Ce", "1f", "2/3", "1/3", 0.5], ["F", "6l", 0.3818, 0.0345, 0.7077]], "relaxed_in": "r²SCAN", "before_relaxation": {"source": "a calculated one from the Alexandria database", "space_group": "C2", "cell": {"a": 6.261, "b": 11.04, "c": 5.734, "beta": 90.58}, "sites": [["Rb", "2a", 0, 0, 0], ["Ag", "2b", 0, 0.3369, 0.5], ["Ce", "2b", 0, 0.6693, 0.5], ["F", "4c", 0.1366, 0.5239, 0.2917], ["F", "4c", 0.1609, 0.8108, 0.2965], ["F", "4c", 0.2136, 0.176, 0.2817]]}}, "values": {"formation_energy_eV_per_atom": -3.119, "energy_above_hull_meV_per_atom": 83, "cohesive_energy_eV_per_atom": 4.55, "band_gap_eV": 1.17, "gap_is_direct": true, "least_direct_gap_eV": 1.17, "density_g_per_cm3": 3.86, "volume_Å3_per_atom": 21.37, "magnetic_order": "none", "dimensions_of_bonding": 3, "is_polar": false, "nearest_neighbours_Å": {"Ce–F": 2.17, "Ag–F": 2.46, "Rb–F": 2.83}, "neighbours": {"Rb": "6 F at 2.83 Å [RbF₆ octahedron, angles 87 to 98°]", "Ag": "6 F at 2.46 Å [AgF₆ octahedron, angles 73 to 98°]", "Ce": "6 F at 2.17 Å [CeF₆ octahedron, angles 85 to 92°]", "F": "1 Ce at 2.17 Å, 1 Ag at 2.46 Å and 1 Rb at 2.83 Å"}, "shortest_distances_of_other_pairs_Å": {"Ag–Ce": 3.57}, "lowest_mixture_of_other_formulas": [{"formula": "RbCeF5", "space_group": "C2/c", "share_of_atoms": 0.778, "formation_energy_eV_per_atom": -3.786, "structure_is_by_analogy": true}, {"formula": "AgF", "space_group": "P6_3/mmc", "share_of_atoms": 0.222, "formation_energy_eV_per_atom": -1.159, "structure_is_from": "our own calculations"}], "energy_above_that_mixture_meV_per_atom": 83}, "notes_on_the_results": {"notes": ["DFT reaches this structure both by itself and after a learned potential has taken the relaxation's first steps. No distortion of lower symmetry was looked for, except any that an order of spins or orbitals brings, so the crystal may be unstable against one.", "The crystal's relaxation began in space group C2 with 9 atoms in the primitive cell, and ended within 0.03 Å of the higher symmetry of space group P312.", "Through its 6 F, Ag shares edges with 3 Ce. Through its 6 F, Ce shares edges with 3 Ag. That count leaves out Rb.", "The AgF in the mixture lies 20 meV per atom below a measured form, which is in space group Fm-3m (COD 9008598).", "No moments survive from a start with parallel spins.", "The band gap is direct, at a point near k = (0.33, 0.33, 0.17). The valence bands are as high at M, to within 0.01 eV. The conduction bands are as low at A, to within 0.01 eV. Here k is in the reciprocal axes of the conventional cell."]}, "run_times": {"relaxation_and_ground_state": ["The learned potential PET-MAD, first guess at the structure, which DFT may not use (9 atoms): 9 s on 4 vCPUs (AMD EPYC).", "r²SCAN single point, 2 runs (9 atoms, spin-polarised): 14 s (60 k-points) and 15 s (48 k-points) on 4 vCPUs (AMD EPYC).", "r²SCAN relaxation, 2 runs (9 atoms): 17 s (32 k-points, 4 steps) and 30 s (60 k-points, 9 steps) on 4 vCPUs (AMD EPYC).", "r²SCAN relaxation (9 atoms, 192 k-points, 2 steps): 12 s on 16 vCPUs (Intel Xeon).", "r²SCAN single point with band energies, 2 runs (9 atoms, 60 k-points): 9 s (bands at 31 k-points) and 19 s (bands at 84 k-points) on 4 vCPUs (AMD EPYC).", "Together these used 11 vCPU-minutes."]}}